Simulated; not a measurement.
{"formula": "V2Pd6Pt", "space_group": "C2/m", "property": "electric field gradients and quadrupole couplings", "method": {"name": "r²SCAN", "program": "our DFT code", "known_error": "These runs use our DFT code's usual PAW data, as the ground state did."}, "notes": ["The gradients are for atoms at rest. Vzz is the tensor's principal value of largest size. A coupling is the size of eQVzz/h, for the isotope's tabulated quadrupole moment Q (Stone, IAEA, INDC(NDS)-0833, 2021). A site's number counts its element's sites in the structure's order.", "Spin–orbit coupling is left out, which can move the gradients at and beside Pt. In our tests it moved some heavy elements' by next to nothing, and Bi's in Bi₂Se₃ by over half.", "We haven't compared a gradient at Pt with measurement, so the known error doesn't cover it.", "The gradients are those of the magnetic state, whose order, uneven filling of the orbitals or slight distortion can give a site a gradient or an asymmetry that the structure's symmetry forbids. Where it makes a site's atoms differ, the largest is given. An NQR line leaves out the hyperfine field of that order, which would split it.", "The remaining notes are on the crystal's structure and ground state.", "r²SCAN can give a metal moments that are too large, or that the real one lacks, and can choose the wrong order."], "caution": "Some of these results are doubtful; see the notes after them.", "values": {"sites": {"V": {"Vzz_1e21_V_per_m2": 1.63, "asymmetry": 0.8, "isotope": "51V", "quadrupole_coupling_size_MHz": 2.04, "highest_NQR_line_MHz": 0.409}, "Pd1": {"Vzz_1e21_V_per_m2": 5.85, "asymmetry": 0.35, "isotope": "105Pd", "quadrupole_coupling_size_MHz": 93.4, "highest_NQR_line_MHz": 27.4}, "Pd2": {"Vzz_1e21_V_per_m2": -4.06, "asymmetry": 0.49, "isotope": "105Pd", "quadrupole_coupling_size_MHz": 64.8, "highest_NQR_line_MHz": 18.6}, "Pd3": {"Vzz_1e21_V_per_m2": -3.24, "asymmetry": 0.22, "isotope": "105Pd", "quadrupole_coupling_size_MHz": 51.7, "highest_NQR_line_MHz": 15.4}, "Pt": {"Vzz_1e21_V_per_m2": -13.8, "asymmetry": 0.16, "Vzz_axis": "along a"}}}, "structure": {"cell": {"a": 11.748, "b": 3.818, "c": 6.183, "beta": 108.33}, "sites": [["V", "4i", 0.4426, 0, 0.6725], ["Pd", "4i", 0.1051, 0, 0.6625], ["Pd", "4i", 0.2187, 0, 0.3375], ["Pd", "4i", 0.3345, 0, -0.0006], ["Pt", "2a", 0, 0, 0]], "relaxed_in": "r²SCAN", "starting_structure": "a calculated one from the Alexandria database"}, "ground_state": {"method": "r²SCAN", "program": "our DFT code", "energy_above_hull_meV_per_atom": 26, "magnetic_order": "antiferromagnetic"}, "notes_on_the_results": {"notes": ["By Löwdin's projections in our DFT code, Pt's d orbitals hold 8.99 electrons, and dxy + dx²−y² − (dxz + dyz)/2 − dz² is −0.05, with z along the axis of Vzz. These counts move charge from anions to cations, so they compare only between sites with like neighbours, and to about 0.03 electron. A positive imbalance makes Vzz more positive, but uneven p orbitals, which aren't counted, often outweigh it.", "The gradient at Pd1, Pd2, Pd3 and Pt is what is left of large parts that cancel. In our repeats of gradients over 0.3 × 10²¹ V/m² that passed our other checks, our DFT code's and VASP's sizes differed by over a quarter at 3 of 36 sites of Pd.", "At V, Pd1, Pd2 and Pd3, a coarser mesh of k-points may change the gradient by up to a quarter, or by 0.04 × 10²¹ V/m² where it is small."]}, "run_times": {"this_property": ["Our DFT code, r²SCAN single point with electric field gradients (18 atoms, 792 k-points, spin-polarised): 98 s on 60 vCPUs (Intel Xeon).", "Our DFT code, r²SCAN single point with electric field gradients on a coarser k-mesh as a check (18 atoms, 378 k-points, spin-polarised): 4.2 min on 16 vCPUs (Intel Xeon).", "Our DFT code, r²SCAN single point (18 atoms, 378 k-points, spin-polarised): 1.8 min on 16 vCPUs (AMD EPYC).", "Together these used 3.2 vCPU-hours."]}}